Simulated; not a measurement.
{"formula": "RbTaOCl4", "space_group": "C2", "property": "spin–orbit splittings at the band edges", "method": {"name": "r²SCAN with spin–orbit coupling", "program": "dft", "known_error": "In our tests on 11 semiconductors with no atom heavier than tellurium, r²SCAN's split-off energies were typically 5% under the measured ones (in Carrier and Wei, arXiv:cond-mat/0403409), while its gaps are usually too narrow, and its spin splittings have had only one test against measurement (Sakano et al., arXiv:1205.3005)."}, "notes": ["The bands, and so the gap, were made self-consistent with spin–orbit coupling, with no atom moved.", "Coordinates of k are in the reciprocal axes of the conventional cell.", "The remaining notes are on the crystal's structure and ground state.", "The gap of a halide in r²SCAN+rVV10 is typically 25 to 35% too narrow, by our tests."], "caution": "The crystal's structure or ground state is in some doubt; see the notes after the results.", "values": {"r²SCAN_gap_without_the_coupling_eV": 3.34, "r²SCAN_gap_with_the_coupling_eV": 3.3, "valence_top_at": "near k = (1, 0.33, 0)", "conduction_bottom_at": "near k = (0.92, 0, 0)", "valence_spin_splitting_meV": 3, "conduction_spin_splitting_meV": 7, "conduction_spin_splitting_coefficient_α_eV_Å": 0.08}, "structure": {"cell": {"a": 12.192, "b": 3.919, "c": 7.52, "beta": 109.09}, "sites": [["Rb", "2a", 0, 0, 0], ["Ta", "2b", 0, 0.4596, 0.5], ["O", "2b", 0, 0.9954, 0.5], ["Cl", "4c", 0.1414, 0.5042, 0.3459], ["Cl", "4c", 0.1495, 0.5031, 0.7997]], "relaxed_in": "r²SCAN+rVV10", "starting_structure": "a calculated one from the Open Quantum Materials Database"}, "ground_state": {"method": "r²SCAN+rVV10", "program": "dft", "energy_above_hull_meV_per_atom": 13, "magnetic_order": "none"}, "notes_on_the_results": {"notes": ["Without the coupling, neither edge is a threefold level that lies clear of the other bands, so no split-off energy is given.", "Spins at the valence edge: the band's two branches lie 3.3 meV apart. The edge is a valley away from the k-points at which time reversal makes them meet, so it has no linear coefficient. Of such points the band comes nearest to the edge at Γ, 61 meV lower, near which its branches part by 2αk, with α of 0.29 eV Å along [3 0 1] and next to nothing across it.", "Spins at the conduction edge: the band's two branches lie 6.9 meV apart. The edge lies 0.045 Å⁻¹ from the zone-boundary point k = (1, 0, 0), where time reversal makes them meet, and 1.6 meV lower than the band there. Near that point they part by 2αk, with a linear coefficient α of 0.08 eV Å roughly along [1 0 0] and next to nothing across it. The spins keep mostly to one axis, roughly along [1 0 0]. Their component along it makes up 97% of their squared length, with each direction of k weighted by its splitting squared. Rashba's pattern makes up 0% of the spins' squared length, with the same weights.", "The remaining notes are on the crystal's structure and ground state.", "The crystal's strongest bonds, judged by their lengths, formed layers before its relaxation, and now form a three-dimensional network."]}, "run_times": {"this_property": ["r²SCAN single point, 2 runs (7 atoms): 6 s (60 k-points) and 12 s (225 k-points) on 4 vCPUs (AMD EPYC).", "r²SCAN single point with band energies, 3 runs (7 atoms, 60 k-points): from 6 s (bands at 15 k-points) to 21 s (bands at 114 k-points) on 4 vCPUs (AMD EPYC), summing to 37 s.", "r²SCAN+SOC single point with band energies (7 atoms, 60 k-points, with a search for the band edges over many further k-points): 20 s on 16 vCPUs (Intel Xeon).", "Together these used 9.0 vCPU-minutes."]}}